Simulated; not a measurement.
{"formula": "SrNiPdAs2", "space_group": "I-4m2", "property": "electric field gradients and quadrupole couplings", "method": {"name": "r²SCAN", "program": "our DFT code", "known_error": "In our tests on 74 crystals, 83 quadrupole couplings of various elements lay typically 10% from the measured ones, and within 25% four times in five, though small ones can be far off."}, "notes": ["The gradients are for atoms at rest. Vzz is the tensor's principal value of largest size. A coupling is the size of eQVzz/h, for the isotope's tabulated quadrupole moment Q (Stone, IAEA, INDC(NDS)-0833, 2021).", "The gradient at Ni is less sure than the known error says. In our repeats of gradients over 0.3 × 10²¹ V/m² that passed our other checks, our DFT code's and VASP's sizes differed by over a quarter at 17 of 48 sites of Ni and 12 of 44 of Ir, against 4% of all others."], "caution": "Some of these results are doubtful; see the notes after them.", "values": {"sites": {"Sr": {"Vzz_1e21_V_per_m2": -1.22, "asymmetry": 0.0, "isotope": "87Sr", "quadrupole_coupling_size_MHz": 9.03, "highest_NQR_line_MHz": 1.51}, "Ni": {"Vzz_1e21_V_per_m2": 1.14, "asymmetry": 0.0, "isotope": "61Ni", "quadrupole_coupling_size_MHz": 4.47, "highest_NQR_line_MHz": 2.23}, "Pd": {"Vzz_1e21_V_per_m2": null}, "As": {"Vzz_1e21_V_per_m2": 15.2, "asymmetry": 0.17, "Vzz_axis": "along c (towards a neighbouring As)", "isotope": "75As", "quadrupole_coupling_size_MHz": 114, "highest_NQR_line_MHz": 57.3}}}, "structure": {"cell": {"a": 4.284, "c": 10.262}, "sites": [["Sr", "2a", 0, 0, 0], ["Ni", "2c", 0, 0.5, 0.25], ["Pd", "2d", 0, 0.5, 0.75], ["As", "4e", 0, 0, 0.3694]], "relaxed_in": "r²SCAN", "starting_structure": "a calculated one from the Alexandria database"}, "ground_state": {"method": "r²SCAN", "program": "our DFT code", "energy_above_hull_meV_per_atom": 54, "magnetic_order": "none"}, "notes_on_the_results": {"notes": ["In 10²¹ V/m², Vzz comes out as +3.1 (asymmetry 0.00) at Pd. That isn't given as a value, since it's what is left of large parts that cancel, on which our codes have disagreed.", "By Löwdin's projections, As's p orbital along the axis of Vzz holds 1.06 electrons, and the two across it 1.31 each on average. These counts move charge from anions to cations, so they compare only between sites with like neighbours, and to about 0.03 electron. In our tests such counts followed large changes of a gradient, but not always those of about 10%.", "At Sr and Ni, a coarser mesh of k-points may change the gradient by up to a quarter, or by 0.04 × 10²¹ V/m² where it is small."]}, "run_times": {"this_property": ["Our DFT code, r²SCAN single point with electric field gradients, 2 runs (5 atoms): 47 s (2,025 k-points) and 90 s (4,608 k-points) on 4 vCPUs (Intel Xeon).", "Our DFT code, r²SCAN single point (5 atoms, 972 k-points): 12 s on 4 vCPUs (AMD EPYC).", "Together these used 9.9 vCPU-minutes."]}}